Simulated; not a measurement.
{"subject": "Diffusion of one Ru adatom on Cu(111)", "series": ["Adatoms on Cu(111), in which the adatom changes", "Ru adatoms on metals' close-packed faces, in which the substrate's metal changes"], "substrate": "The cell has Cu₆₄ and one adatom, in 10.07 × 10.07 Å at 60°, and is 21.7 Å high. It was cut from the fcc crystal (a = 3.561 Å in r²SCAN+rVV10), with close-packed rows along x, and its lowest 32 atoms are held. The clean slab was relaxed in each semilocal method, also from one random shake, which found nothing lower by over 0.02 eV. No other reconstruction was tried, whatever the real face does.", "method": {"r²SCAN+rVV10": "Plane-wave PAW in the DFT code, with a cutoff of 450 eV (the middle of a smooth one), 3 × 3 k-points centred on Γ, Gaussian smearing of 0.15 eV extrapolated to zero, and a dipole correction. Spin is collinear, with a free moment. Each site and saddle is converged to 0.03 eV/Å on DFT's own forces, and each saddle's DFT curvature along its path is negative or nearly zero, unless a doubt says otherwise. Forces had an SCF tolerance of 1e-6 eV an atom, which is looser than the default. Each energy had the default, and the program's search for lower electronic states.", "PBEsol": "Converged in the same way at its own lattice constant (+0.1%), with a cutoff of 420 eV. Its points began at r²SCAN+rVV10's, and it had no search of its own for other sites or paths.", "RPBE": "Converged in the same way at its own lattice constant (+3.2%), with a cutoff of 420 eV. Its points began at r²SCAN+rVV10's, and it had no search of its own for other sites or paths.", "search": "The learned potential PET-MAD-S v1.6.0 and then PET-OMat-S v1.0.0, corrected to this case's 11 r²SCAN+rVV10 points, proposed the structures. From 6 unlike places it found 2 sites and traced 1 path between sites, and 5 exchanges with one surface atom, of which DFT followed the lowest if it came within about 0.6 eV of the hops. Every energy here is DFT's, but which sites a saddle joins, and the stability of each point in other directions, rest on that corrected potential. An exchange that DFT didn't follow can still end far below the adatom's lowest site.", "left_out": "The energies have no zero-point or thermal part, and no spin–orbit coupling. The cell is neutral, and the surface has no defects but those named."}, "known_errors": ["Against 87 measured barriers on flat faces, mostly of metals, r²SCAN+rVV10's median error is 26% (0.08 eV), more often too high than too low, which misses our mark of 20%. Between cases that share an adatom or a substrate and differ by over 0.1 eV, it has the right order in 169 of 186 pairs, with a mean error of 47% of the mean difference. The measurements have errors too, and those of different laboratories sometimes differ severalfold. On the 67 that all three have, the median errors are 25% in r²SCAN+rVV10, 26% in PBEsol and 19% in RPBE.", "Against 26 measured adsorption energies of metal atoms, nearly all on metals, r²SCAN+rVV10's median error is 26% (0.53 eV; always guessing the measured median gives 15%), and it binds too strongly in 21. That misses our mark of 10%.", "A harder search from other starts, begun on another potential, was made for 24 random cases of this sort. It changed none of 31 barriers by over 0.03 eV, and 2 more had a value in only one of the searches. Rearranged structures are only met by chance, and it met one over 0.1 eV below the usual search's lowest in 1 of those cases. In one its lowest site was 1.6 eV (20%) higher.", "In 15 random cases on flat metals, two more layers with a finer k-mesh and more vacuum changed barriers by a mean of 0.01 eV (2% of their mean size) and at most 0.03 eV, and adsorption energies by a mean of 0.04 eV (1% or less of their mean size) and at most 0.14 eV. In 1 case the larger cell gave no barrier. In one more the two cells' lowest sites were unlike structures, 2.8 eV apart.", "In 11 random cases on flat metals, a wider cell changed barriers by a mean of 0.01 eV (3% of their mean size) and at most 0.07 eV, and adsorption energies by a mean of 0.04 eV (1% of their mean size) and at most 0.11 eV. In one more the two cells' lowest sites were unlike structures, 1.1 eV apart."], "meanings": "An adsorption energy is from the clean slab and the free atom, and is negative where the atom binds. A barrier for hopping is the highest saddle on the lowest route that was found from the adatom's lowest site to a copy of it, less that site's energy. A structure counts as rearranged, and not as a site, if an atom of the slab has left its place, or if the adatom lies over 2 Å below where it would touch the slab from above (by covalent radii).", "energies_eV": {"barrier for hopping, in the easiest direction": {"r²SCAN+rVV10": 0.021, "PBEsol": 0.017, "RPBE": 0.011}, "adsorption energy": {"r²SCAN+rVV10": -3.453, "PBEsol": -3.868, "RPBE": -2.733}}, "agreement_between_methods": ["The barrier for hopping spans 0.010 eV among these 3 methods, or 61% of their mean size.", "The adsorption energy spans 1.135 eV among these 3 methods, or 34% of their mean size.", "They agree on the sign of each energy that more than one of them gives."], "rates_per_second": {"about": "At 25, 100, 250 and 400 °C, for crossing one copy of that saddle from the site that its barrier counts from, by transition-state theory with no tunnelling or recrossing. Every method takes r²SCAN+rVV10's prefactors, which treat the adatom alone, on a held slab, as a quantum harmonic oscillator. The prefactors haven't been checked against measurements, and an error of 0.1 eV in a barrier changes a rate 49-fold at 25 °C and 5.6-fold at 400 °C.", "hopping, in the easiest direction": {"prefactor": "1.7e12, 1.7e12, 1.7e12, 1.7e12 (from vibrations of 2.3, 2.3 and 4.9 THz at the site, and 3.0 and 4.9 THz across the saddle)", "note": "The barrier is under 3 kT from 25 °C in r²SCAN+rVV10, PBEsol and RPBE. The motion is then no longer by separate hops, and the rate is only a scale.", "r²SCAN+rVV10": "7.6e11, 9.0e11, 1.1e12, 1.2e12", "PBEsol": "8.9e11, 1.0e12, 1.2e12, 1.3e12", "RPBE": "1.1e12, 1.2e12, 1.4e12, 1.4e12", "fastest_over_slowest": "1.5, 1.4, 1.2, 1.2"}}, "routes_in_r²SCAN+rVV10": {"barrier for hopping, in the easiest direction": "Routes of this height span the whole plane. On the corrected potential one of them has 2 moves, of 1.4 and 1.5 Å, and advances by (1.2, -2.2) Å."}, "sites_and_saddles_in_r²SCAN+rVV10": {"lowest site": {"place": "an fcc hollow (above no atom of the second layer)", "nearest_neighbours_A": "2 Cu at 2.43, 1 Cu at 2.44", "height_over_the_clean_slab's_outermost_atom_A": 1.88, "most_displaced_atom_of_the_slab": "Cu, by 0.07 Å", "adatom's_Bader_charge_e": 0.1, "adatom's_Hirshfeld_moment_muB": 2.62, "cell's_moment_muB": 2.97, "change_in_the_work_function_eV": -0.56, "atoms_around_the_adatom_A": "Ru 0.00 0.00 0.00; Cu -1.31 -0.75 -1.90; Cu 1.32 -0.75 -1.90; Cu 0.01 1.53 -1.90; Cu 0.01 -2.88 -1.83; Cu -2.50 1.45 -1.83; Cu 2.52 1.46 -1.83; Cu 0.01 -1.45 -3.91; Cu -1.25 0.73 -3.91; Cu 1.27 0.73 -3.91"}, "saddle of the hop": {"energy_over_the_lowest_site_eV": 0.021, "place": "0.3 Å from a bridge", "nearest_neighbours_A": "2 Cu at 2.39, 1 Cu at 2.59", "height_over_the_clean_slab's_outermost_atom_A": 1.87, "most_displaced_atom_of_the_slab": "Cu, by 0.13 Å", "adatom's_Bader_charge_e": 0.09, "adatom's_Hirshfeld_moment_muB": 2.59, "cell's_moment_muB": 2.96, "change_in_the_work_function_eV": -0.55, "adatom's_rough_share_of_the_motion_along_the_path": 0.87, "atoms_around_the_adatom_A": "Ru 0.00 0.00 0.00; Cu -0.94 1.03 -1.94; Cu 0.42 -1.33 -1.94; Cu 1.62 0.94 -1.78; Cu -2.08 -1.20 -1.77; Cu 0.38 3.14 -1.85; Cu 2.91 -1.24 -1.85; Cu 0.38 0.22 -3.91; Cu -3.41 0.95 -1.85; Cu -0.88 -3.43 -1.85"}, "other site 1": {"energy_over_the_lowest_site_eV": 0.01, "place": "an hcp hollow (above an atom of the second layer)", "nearest_neighbours_A": "3 Cu at 2.44", "height_over_the_clean_slab's_outermost_atom_A": 1.89, "most_displaced_atom_of_the_slab": "Cu, by 0.07 Å", "adatom's_Bader_charge_e": 0.11, "adatom's_Hirshfeld_moment_muB": 2.63, "cell's_moment_muB": 2.98, "change_in_the_work_function_eV": -0.56, "atoms_around_the_adatom_A": "Ru 0.00 0.00 0.00; Cu 1.31 0.76 -1.91; Cu -1.31 0.76 -1.91; Cu 0.00 -1.52 -1.91; Cu 0.00 2.89 -1.85; Cu 2.51 -1.45 -1.85; Cu -2.51 -1.45 -1.85; Cu 0.00 0.00 -3.93"}}, "clean_surface": {"work_function_eV": {"r²SCAN+rVV10": 4.93, "PBEsol": 4.93, "RPBE": 4.6}, "top_layer's_d_band_centre_from_the_Fermi_level_eV": {"r²SCAN+rVV10": {"Cu": -2.63}}}, "free_atom": {"moment_muB": {"r²SCAN+rVV10": 4.0, "PBEsol": 4.0, "RPBE": 4.0}}, "run_times": ["r²SCAN+rVV10 relaxation of a bulk metal in the DFT code (1 atoms): 8 s on 8 vCPUs (AMD EPYC).", "r²SCAN+rVV10 relaxation of a clean slab (64 atoms): 268 s on 16 vCPUs (AMD EPYC).", "search for sites and paths on the learned potential PET-MAD-S v1.6.0 (65 atoms): 436 s on 8 vCPUs (AMD EPYC).", "r²SCAN+rVV10 single points that steer the search in the DFT code, 3 runs (65 atoms): 55 to 102 s each on 16 vCPUs (AMD EPYC).", "search for sites and paths on the learned potential PET-OMat-S v1.0.0, corrected to the DFT points so far, 6 runs (65 atoms): 29 to 183 s each on 8 vCPUs (AMD EPYC, Intel Xeon).", "r²SCAN+rVV10 points that settle a minimum, and its search for lower states, in the DFT code, 2 runs (65 atoms): 249 to 297 s each on 16 vCPUs (AMD EPYC).", "r²SCAN+rVV10 points that settle a saddle, and its search for lower states, in the DFT code (65 atoms): 438 s on 16 vCPUs (AMD EPYC).", "r²SCAN+rVV10 single point of a clean slab, with the search for lower states, in the DFT code (64 atoms): 239 s on 16 vCPUs (AMD EPYC).", "r²SCAN+rVV10 states of a free atom in the DFT code (1 atoms): 40 s on 8 vCPUs (AMD EPYC).", "r²SCAN+rVV10 single points for the adatom's vibrations in the DFT code, 2 runs (65 atoms): 332 to 355 s each on 16 vCPUs (AMD EPYC).", "PBEsol relaxation of a bulk metal in the DFT code (1 atoms): 7 s on 8 vCPUs (AMD EPYC).", "PBEsol relaxation of a clean slab, 2 runs (64 atoms): 11 to 136 s each on 16 vCPUs (AMD EPYC).", "PBEsol single point of a clean slab, with the search for lower states, in the DFT code (64 atoms): 141 s on 16 vCPUs (AMD EPYC).", "PBEsol states of a free atom in the DFT code (1 atoms): 14 s on 8 vCPUs (AMD EPYC).", "PBEsol points that settle a minimum, and its search for lower states, in the DFT code, 2 runs (65 atoms): 142 to 179 s each on 16 vCPUs (AMD EPYC).", "PBEsol points that settle a saddle, and its search for lower states, in the DFT code (65 atoms): 228 s on 16 vCPUs (AMD EPYC).", "RPBE relaxation of a bulk metal in the DFT code (1 atoms): 6 s on 8 vCPUs (AMD EPYC).", "RPBE relaxation of a clean slab, 2 runs (64 atoms): 14 to 157 s each on 16 vCPUs (AMD EPYC).", "RPBE single point of a clean slab, with the search for lower states, in the DFT code (64 atoms): 157 s on 16 vCPUs (AMD EPYC).", "RPBE states of a free atom in the DFT code (1 atoms): 16 s on 8 vCPUs (AMD EPYC).", "RPBE points that settle a minimum, and its search for lower states, in the DFT code, 2 runs (65 atoms): 166 to 237 s each on 16 vCPUs (AMD EPYC).", "RPBE points that settle a saddle, and its search for lower states, in the DFT code (65 atoms): 288 s on 16 vCPUs (AMD EPYC)."]}